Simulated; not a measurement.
{"formula": "MoPt2Ge2Si", "space_group": "Pmc2_1", "property": "relaxed structure and formation energy", "method": {"name": "r²SCAN", "program": "our DFT code", "known_error": "On alloys and other crystals with few anions or none in our tests, it missed measured formation enthalpies by 0.05 eV per atom and volumes by 1.5% on average. Its competing phases and elements may have used any of our builds. Put on one zero, their energies agreed within 0.13 meV per atom in nine of ten, but about one magnetic run in fifty ended in another state."}, "notes": ["A learned potential took the relaxation's first steps, and DFT finished it. No distortion of lower symmetry was looked for, except any that an order of spins or orbitals brings, so the crystal may be unstable against one.", "The values with spin–orbit coupling rest on a further run, with no atom moved. All the others leave it out. In our tests on six compounds, our DFT code and VASP differed by 0.01 eV per atom on average in the coupling's effect on the formation energy.", "The hull is built from a list of measured and predicted phases of these elements, in the same method. Most of those were relaxed by a learned potential and then loosely by DFT, which in a few left the potential's cell as it was.", "In our tests the cohesive energies of 22 transition metals missed by 0.4 eV per atom on average, and a compound carries its elements' errors in proportion.", "The states at the Fermi level are averaged over about 0.1 eV.", "A label such as Pt1 counts that element's sites, in the structure's order.", "The formation energy is relative to bcc Mo, fcc Pt, diamond Ge and diamond Si.", "Our list of phases has no other structure of this formula, so none was compared."], "structure": {"cell": {"a": 3.584, "b": 9.295, "c": 5.582}, "sites": [["Mo", "2a", 0, 0.1077, 0], ["Pt", "2a", 0, 0.2138, 0.4865], ["Pt", "2b", 0.5, 0.4654, 0.5002], ["Ge", "2a", 0, 0.3754, 0.8389], ["Ge", "2b", 0.5, 0.0637, 0.6745], ["Si", "2b", 0.5, 0.2785, 0.1901]], "relaxed_in": "r²SCAN", "before_relaxation": {"source": "a calculated one from the Open Quantum Materials Database", "space_group": "Pmc2_1", "cell": {"a": 3.621, "b": 9.342, "c": 5.621}, "sites": [["Mo", "2a", 0, 0.1083, 0], ["Pt", "2a", 0, 0.2121, 0.4848], ["Pt", "2b", 0.5, 0.4633, 0.4985], ["Ge", "2a", 0, 0.3766, 0.837], ["Ge", "2b", 0.5, 0.0632, 0.6764], ["Si", "2b", 0.5, 0.2773, 0.1897]]}}, "values": {"formation_energy_eV_per_atom": -0.461, "energy_above_hull_meV_per_atom": 8, "cohesive_energy_eV_per_atom": 5.36, "band_gap_eV": 0.0, "states_at_fermi_level_per_eV_per_atom": 0.2, "unenhanced_sommerfeld_coefficient_mJ_per_K2_per_mol_of_atoms": 0.48, "density_g_per_cm3": 11.78, "volume_Å3_per_atom": 15.49, "magnetic_order": "none", "formation_energy_with_spin_orbit_eV_per_atom": -0.442, "band_gap_with_spin_orbit_eV": 0.0, "states_at_fermi_level_with_spin_orbit_per_eV_per_atom": 0.2, "dimensions_of_bonding": 3, "is_polar": true, "nearest_neighbours_Å": {"Pt–Si": 2.45, "Pt–Ge": 2.47, "Mo–Ge": 2.58}, "neighbours": {"Mo": "5 Ge (2 at 2.58, 2 at 2.59 and 1 at 2.65 Å), 2 Si at 2.62 Å and 3 Pt (1 at 2.89, 1 at 2.99 and 1 at 3.03 Å)", "Pt1": "3 Ge (1 at 2.47 and 2 at 2.50 Å), 2 Si at 2.51 Å, 3 Mo (1 at 2.89, 1 at 2.99 and 1 at 3.03 Å) and 2 Pt at 2.95 Å", "Pt2": "2 Si at 2.45 and 2.61 Å, 4 Ge (2 at 2.49 and 2 at 2.74 Å) and 4 Pt (2 at 2.86 and 2 at 2.95 Å)", "Ge1": "5 Pt (1 at 2.47, 2 at 2.49 and 2 at 2.74 Å), 1 Mo at 2.65 Å and 2 Si at 2.80 Å", "Ge2": "2 Pt at 2.50 Å, 4 Mo (2 at 2.58 and 2 at 2.59 Å), 2 Ge at 3.03 Å and 1 Si at 3.18 Å", "Si": "4 Pt (1 at 2.45, 2 at 2.51 and 1 at 2.61 Å), 2 Mo at 2.62 Å and 3 Ge (2 at 2.80 and 1 at 3.18 Å)"}, "shortest_distances_of_other_pairs_Å": {"Mo–Mo": 3.43, "Si–Si": 3.58}, "lowest_mixture_of_other_formulas": [{"formula": "MoPt2Ge3", "space_group": "Pmc2_1", "share_of_atoms": 0.667, "formation_energy_eV_per_atom": -0.381, "structure_is_by_analogy": true}, {"formula": "MoPt2Si3", "space_group": "Pmc2_1", "share_of_atoms": 0.333, "formation_energy_eV_per_atom": -0.646, "structure_is_from": "the Materials Project"}], "energy_above_that_mixture_meV_per_atom": 8}, "notes_on_the_results": {"notes": ["No lower state came from starting with parallel spins.", "Its electrons could fill whole bands, but these overlap the next by at least 1.88 eV."]}, "run_times": {"relaxation_and_ground_state": ["The learned potential PET-MAD, first guess at the structure, which DFT may not use (12 atoms): 10 s on 4 vCPUs (Intel Xeon).", "Our DFT code, r²SCAN single point, 5 runs (12 atoms): from 15 s (180 k-points, light settings) to 87 s (462 k-points) on 4 vCPUs, summing to 4.1 min.", "Our DFT code, r²SCAN relaxation (12 atoms, 210 k-points, 6 steps): 16 s on 16 vCPUs (AMD EPYC).", "Our DFT code, r²SCAN single point with band energies (12 atoms, 240 k-points, bands at 219 k-points): 20 s on 16 vCPUs (AMD EPYC).", "Our DFT code, r²SCAN single point with density of states (12 atoms, 96 k-points, 768-point k-mesh for the density of states): 29 s on 16 vCPUs (Intel Xeon).", "Our DFT code, r²SCAN+SOC single point with density of states (12 atoms, 96 k-points, 768-point k-mesh for the density of states): 94 s on 16 vCPUs (Intel Xeon).", "Together these used 59 vCPU-minutes."]}}